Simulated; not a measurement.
{"formula": "SrAlSiN3", "space_group": "P2_1", "property": "effective masses", "method": {"name": "r²SCAN without spin–orbit coupling or phonons, as the bare bands' conductivity masses, averaged over each edge's carriers at 300 K", "program": "The DFT code and BoltzTraP2 26.3.1", "known_error": "In our tests against HSE06 with spin–orbit coupling, r²SCAN's mean masses were 8% off for the electrons of 12 semiconductors and 13% off for the holes of nine, which were mostly too light."}, "notes": ["A carrier's mass is the harmonic mean over directions.", "The distance to the next band is the least at one k-point, among the states within 0.1 eV of the edge.", "Coordinates of k are in the reciprocal axes of the conventional cell.", "The remaining notes are on the crystal's structure and ground state.", "The gap in r²SCAN is typically 20 to 30% too narrow, by our tests."], "structure": {"cell": {"a": 5.692, "b": 5.16, "c": 5.725, "beta": 119.35}, "sites": [["Sr", "2a", 0.1835, 0, 0.1891], ["Al", "2a", 0.4737, 0.982, 0.8266], ["Si", "2a", 0.1708, 0.4875, 0.5277], ["N", "2a", 0.1386, 0.1572, 0.6033], ["N", "2a", 0.2831, 0.5005, 0.2996], ["N", "2a", 0.3825, 0.6331, 0.8354]], "relaxed_in": "r²SCAN", "starting_structure": "a calculated one from the Materials Project"}, "values": {"electron_mass_mₑ": 0.86, "electron_masses_by_direction_mₑ": {"at 2° from [10−1]": 0.62, "along b": 0.96, "at 2° from [101]": 1.2}, "electron_density_of_states_mass_mₑ": 1.5, "effective_density_of_conduction_states_at_300_K_per_cm3": 4.5e+19, "conduction_bottom_at": "near k = (0.31, 0, 0.32)", "distance_to_the_next_conduction_band_eV": 0.2, "hole_mass_mₑ": 0.99, "hole_masses_by_direction_mₑ": {"at 4° from [10−1]": 0.48, "at 4° from [101]": 1.5, "along b": 3.3}, "hole_density_of_states_mass_mₑ": 1.4, "effective_density_of_valence_states_at_300_K_per_cm3": 3.9e+19, "valence_top_at": "Γ", "distance_to_the_next_valence_band_eV": 0.61}, "ground_state": {"method": "r²SCAN", "program": "dft", "energy_above_hull_meV_per_atom": 6, "magnetic_order": "none"}, "run_times": {"this_property": ["r²SCAN single point with band energies (12 atoms, 64 k-points, bands at 108 k-points): 26 s on 4 vCPUs (AMD EPYC).", "r²SCAN single point with band energies, 4 runs (12 atoms, 64 k-points): from 9 s (bands at 249 k-points) to 15 s (bands at 320 k-points) on 16 vCPUs (AMD EPYC), summing to 51 s.", "BoltzTraP2, band interpolation and Boltzmann transport (12 atoms, 5 bands, 603 irreducible k-points): 7 s on 4 vCPUs (AMD EPYC).", "Together these used 16 vCPU-minutes."]}}